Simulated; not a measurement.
{"formula": "Mg4W2O9", "space_group": "C2/c", "property": "surface energy and band edges", "of": {"face": "(1 0 0)", "termination": "Mg2O, with 2 O at 0.18 Å and W2O2 at 1.52 Å beneath it as cut"}, "method": {"name": "r²SCAN+U (U = 3 eV on W) on a slab, with HSE06 for the band edges that are marked so", "program": "dft", "known_error": "Magnets with a gap are untested, and on ten faces of other crystals ionisation energies were on average 0.8 eV too low in r²SCAN and 0.4 eV off in HSE06, and up to 1.7 and 1.1 too low. No slab in those tests had a U."}, "notes": ["Those differ slightly, which adds to the error of any difference between the runs, and can by itself fail a check.", "The slab was started in the crystal's magnetic order, and no other was tried at the face.", "The moments are sizes, for each element's outermost atoms, however deep those lie. Each is within a sphere whose radius is about 0.4 of its atom's shortest bond, so a change in that bond at the face changes the value by that alone.", "The cut breaks 22.4 Mg–O (2.00 to 2.16 Å) bonds per nm², for the two new faces together.", "The slab is bare and stoichiometric. A learned potential (PET-OMat) chose its cut and starting positions, from which r²SCAN+U relaxed it, with its middle held. A reconstruction may have been missed.", "The values leave out spin–orbit coupling.", "The remaining notes are on the crystal's structure and ground state.", "The gap in r²SCAN+U may be too narrow, but a U on Mo or W can also open a gap in a crystal that is really a metal.", "The magnetic orders were compared without spin–orbit coupling, which is strong on W, and can change which is lowest.", "r²SCAN+U can choose the wrong magnetic order, or give one to a crystal that really has none.", "A U can give moments to a compound with one d electron that really has none, as it does the metal SrVO₃, and VO₂, whose ions really pair."], "caution": "Some of these results are doubtful; see the notes after them.", "structure": {"cell": {"a": 8.996, "b": 5.123, "c": 13.932, "beta": 90.87}, "sites": [["Mg", "8f", 0.1694, 0.0043, 0.3109], ["Mg", "8f", 0.1724, 0.0027, 0.5177], ["W", "8f", 0.0031, 0.493, 0.6444], ["O", "4e", 0, 0.2174, 0.25], ["O", "8f", 0.0119, 0.1749, 0.9137], ["O", "8f", 0.1481, 0.3564, 0.751], ["O", "8f", 0.1549, 0.301, 0.4165], ["O", "8f", 0.1741, 0.3466, 0.0857]], "relaxed_in": "r²SCAN+U (U = 3 eV on W)", "starting_structure": "a calculated one from the Alexandria database", "slab": {"atoms": 150, "thickness_A": 22.5, "surface_cell": {"a": 5.12, "b": 13.93, "gamma": 90.0}}}, "values": {"surface_energy_J_per_m2": 1.27, "ionisation_energy_eV": 3.33, "electron_affinity_eV": 1.77, "ionisation_energy_hse06_eV": 3.13, "electron_affinity_hse06_eV": 1.57, "gap_at_face_eV": 1.56, "tensile_surface_stress_averaged_over_directions_N_per_m": -1.5, "outer_atoms_move_out_from_slab_middle_A": {"Mg": -0.36, "O": -0.03}, "moment_within_spheres_of_topmost_atoms_μB": {"W": 0.39}, "their_moment_within_spheres_in_the_crystal_μB": {"W": 0.39}}, "ground_state": {"method": "r²SCAN+U", "program": "dft", "energy_above_hull_meV_per_atom": 64, "magnetic_order": "ferromagnetic", "kind_of_order_is_decided_in_this_method": false}, "notes_on_the_results": {"notes": ["In HSE06 the crystal and the slab may have their open shells in different states, so its band edges are less sure.", "In the slab's middle, the orbitals that have a U started from the crystal's own filling. Near its faces they went on from a thinner slab's, which had started from that too. The free atoms were slightly shaken. Some or all of the outer W ions ended in another filling than the crystal's. The outer ions' other fillings weren't searched, and one may lie lower.", "The remaining notes are on the crystal's structure and ground state.", "The lowest calculated mixture of competing phases rests on the fitted energy of W, with which that metal's compounds are usually off by 0.1 eV for each of its atoms, and seldom by over 0.3. Alloys and other metal-rich compounds of W are left out in r²SCAN+U, and one of them might lower the mixture.", "The magnetic order is undecided, since the lowest states are too close to rank with confidence.", "The gap depends on the order: in r²SCAN+U and on the same k-points, another state, with opposed spins and no net moment, has a gap that is 0.08 eV wider.", "A U works against bonds between atoms of Mo or W, and favours moments in their place. In this crystal, atoms of Mo or W have moments, and their polyhedra share edges or faces. Not all such neighbours really bond. But if these do, their moments, their couplings and the gap may be false, and a form with shorter bonds may be more stable. An oxide may also seem much more stable than it is: of 36 with such moments, the U lowered the energy above the hull in 28, and by over 100 meV per atom in 11."]}, "run_times": {"this_property": ["The learned potential PET-OMat, first guess at the structure, which DFT may not use (30 atoms): 11 s on 4 vCPUs (AMD EPYC).", "The learned potential PET-OMat, screening and relaxations of candidate slabs, 4 runs: from 2.1 min (at most 96 atoms, 1 face) to 16 min (at most 200 atoms, 7 faces) on 16 vCPUs, summing to 27 min.", "r²SCAN+U relaxation in a fixed cell, 8 runs (spin-polarised): from 54 s (30 atoms, 32 k-points, 9 steps) to 13 min (150 atoms, 8 k-points, cell with vacuum, 8 steps) on 16 vCPUs (AMD EPYC), summing to 29 min.", "r²SCAN+U single point, 10 runs (spin-polarised): from 10 s (30 atoms, 32 k-points) to 3.4 min (150 atoms, 8 k-points, cell with vacuum) on 16 vCPUs (AMD EPYC), summing to 9.4 min.", "r²SCAN+U single point with band energies, 3 runs (spin-polarised): from 12 s (30 atoms, 30 k-points, bands at 1 k-point) to 19 min (150 atoms, 8 k-points, bands at 22 k-points, cell with vacuum) on 16 vCPUs, summing to 21 min.", "HSE06 single point with band energies (30 atoms, 30 k-points, bands at 3 k-points, spin-polarised): 1.7 min on 16 vCPUs (AMD EPYC).", "PBEsol+U single point, 2 runs (30 atoms, 9 k-points, spin-polarised): 8 to 9 s each on 4 vCPUs (AMD EPYC).", "PBEsol+U search for the lowest filling of the orbitals (30 atoms, 9 k-points, spin-polarised, light settings): 1.8 min on 4 vCPUs (AMD EPYC).", "HSE06 single point with band energies (30 atoms, 30 k-points, bands at 3 k-points, spin-polarised): 5.4 min on 16 vCPUs (AMD EPYC).", "HSE06 single point (30 atoms, 9 k-points, spin-polarised, cell with vacuum): 6.8 min on 16 vCPUs (AMD EPYC).", "HSE06 single point (90 atoms, 3 k-points, spin-polarised, cell with vacuum): 58 min on 32 vCPUs (AMD EPYC).", "Together these used 58 vCPU-hours.", "These runs were for 3 cuts of its faces together."]}}